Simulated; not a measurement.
{"series": "Splitting the dimer of PbZ2, in the gas", "what_changes": "the ligand Z", "about": "These values are gathered from the members' own records, and the series may have further members that aren't given here. A pair of members is compared in the methods that have both. The methods disagree on it if two put it in opposite orders, each by more than any stated margin, and it's otherwise too close to tell if one is within that margin. Signs are counted likewise. A percentage is null where the mean size is within the margin. Agreement between methods doesn't show that they're right.", "quantities": [{"quantity": "the reaction's enthalpy at 298 K, in kJ/mol", "methods_and_checks": ["Single points, in Gaussian bases, on PBE0-D3(BJ) structures, with shared vibrational and spin–orbit terms. CCSD(T) is in a triple-zeta basis, with MP2's correction to quadruple zeta. A member may never have been made. The check that follows covers only the members that are marked as within it. On 20 measured enthalpies of splitting dimers (halides of Li, Na, K, Al, Ga, In, Sn and Fe, and Al2Me6), ωB97M-V is off by a mean of 5 kJ/mol (3.1%), and passes the marks that were set beforehand."], "members": [{"member": "PbH2 (Z = H)", "note": "The dimer is bridged by 2 H.", "ωB97M-V": 128.3, "PBE0-D3(BJ)": 145.3, "r²SCAN-D4": 151.1, "ωB97M(2)": 137.1, "CCSD(T)": 134.7}, {"member": "PbMe2 (Z = Me)", "note": "The dimer is bridged by 1 Me.", "ωB97M-V": 48.2, "PBE0-D3(BJ)": 61.3, "r²SCAN-D4": 67.1, "ωB97M(2)": 55.3, "CCSD(T)": 54.6}, {"member": "PbEt2 (Z = Et)", "note": "The dimer is bridged by 2 Et.", "ωB97M-V": 36.0, "PBE0-D3(BJ)": 41.4, "r²SCAN-D4": 50.4, "ωB97M(2)": 41.3, "CCSD(T)": 43.1}, {"member": "PbF2 (Z = F)", "note": "The dimer is bridged by 2 F.", "ωB97M-V": 176.4, "PBE0-D3(BJ)": 166.4, "r²SCAN-D4": 177.7, "ωB97M(2)": 173.2, "CCSD(T)": 175.3}, {"member": "PbCl2 (Z = Cl)", "note": "The dimer is bridged by 2 Cl.", "ωB97M-V": 128.8, "PBE0-D3(BJ)": 126.7, "r²SCAN-D4": 127.9, "ωB97M(2)": 128.6, "CCSD(T)": 128.0}, {"member": "PbBr2 (Z = Br)", "note": "The dimer is bridged by 2 Br.", "ωB97M-V": 121.2, "PBE0-D3(BJ)": 121.7, "r²SCAN-D4": 118.7, "ωB97M(2)": 122.9, "CCSD(T)": 122.2}, {"member": "PbI2 (Z = I)", "note": "The dimer is bridged by 2 I.", "ωB97M-V": 115.3, "PBE0-D3(BJ)": 118.6, "r²SCAN-D4": 108.3, "ωB97M(2)": 117.4, "CCSD(T)": 114.7}, {"member": "Pb(NH2)2 (Z = NH2, amido)", "note": "The dimer is bridged by 2 NH2.", "ωB97M-V": 147.0, "PBE0-D3(BJ)": 150.1, "r²SCAN-D4": 152.4, "ωB97M(2)": 150.2, "CCSD(T)": 154.3}, {"member": "Pb(NMe2)2 (Z = NMe2, dimethylamido)", "note": "The dimer is bridged by 2 NMe2.", "ωB97M-V": 148.8, "PBE0-D3(BJ)": 138.7, "r²SCAN-D4": 137.1, "ωB97M(2)": 148.8, "CCSD(T)": 154.1}, {"member": "Pb(NEtMe)2 (Z = NEtMe, ethylmethylamido)", "note": "The dimer is bridged by 2 NEtMe.", "ωB97M-V": 143.4, "PBE0-D3(BJ)": 133.2, "r²SCAN-D4": 129.6, "ωB97M(2)": 140.6}, {"member": "Pb(NEt2)2 (Z = NEt2, diethylamido)", "note": "The dimer is bridged by 2 NEt2.", "ωB97M-V": 151.2, "PBE0-D3(BJ)": 138.9, "r²SCAN-D4": 134.5, "ωB97M(2)": 148.3}, {"member": "Pb(OH)2 (Z = OH, hydroxo)", "note": "The dimer is bridged by 2 OH.", "ωB97M-V": 168.7, "PBE0-D3(BJ)": 161.6, "r²SCAN-D4": 168.3, "ωB97M(2)": 166.3, "CCSD(T)": 167.6}, {"member": "Pb(OMe)2 (Z = OMe, methoxo)", "note": "The dimer is bridged by 2 OMe.", "ωB97M-V": 178.5, "PBE0-D3(BJ)": 166.4, "r²SCAN-D4": 168.8, "ωB97M(2)": 174.1, "CCSD(T)": 177.7}, {"member": "Pb(OEt)2 (Z = OEt, ethoxo)", "note": "The dimer is bridged by 2 OEt.", "ωB97M-V": 179.8, "PBE0-D3(BJ)": 169.2, "r²SCAN-D4": 170.0, "ωB97M(2)": 175.8, "CCSD(T)": 179.2}, {"member": "Pb(OiPr)2 (Z = OiPr, isopropoxo)", "note": "The dimer is bridged by 2 OiPr.", "ωB97M-V": 187.3, "PBE0-D3(BJ)": 175.1, "r²SCAN-D4": 174.8, "ωB97M(2)": 179.9}, {"member": "Pb(OtBu)2 (Z = OtBu, tert-butoxo)", "note": "The dimer is bridged by 2 OtBu.", "ωB97M-V": 186.7, "PBE0-D3(BJ)": 170.1, "r²SCAN-D4": 174.6, "ωB97M(2)": 179.0}], "agreement": {"margin": 4.0, "all methods": {"on_each_member's_sign": {"agree": 16, "disagree": 0}, "on_each_pair's_order": {"agree": 99, "disagree": 4, "too_close_to_tell": 17}}, "PBE0-D3(BJ) against ωB97M-V": {"on_each_member's_sign": {"agree": 16, "disagree": 0}, "on_each_pair's_order": {"agree": 104, "disagree": 4, "too_close_to_tell": 12}, "mean_difference": -3.81, "mean_absolute_difference_as_percent_of_the_mean_size": 6.5, "mean_absolute_difference_in_changes_between_members_as_percent_of_their_mean_size": 22.9}, "r²SCAN-D4 against ωB97M-V": {"on_each_member's_sign": {"agree": 16, "disagree": 0}, "on_each_pair's_order": {"agree": 102, "disagree": 4, "too_close_to_tell": 14}, "mean_difference": -2.14, "mean_absolute_difference_as_percent_of_the_mean_size": 7.1, "mean_absolute_difference_in_changes_between_members_as_percent_of_their_mean_size": 28.0}, "ωB97M(2) against ωB97M-V": {"on_each_member's_sign": {"agree": 16, "disagree": 0}, "on_each_pair's_order": {"agree": 109, "disagree": 0, "too_close_to_tell": 11}, "mean_difference": -0.425, "mean_absolute_difference_as_percent_of_the_mean_size": 2.8, "mean_absolute_difference_in_changes_between_members_as_percent_of_their_mean_size": 11.6}, "CCSD(T) against ωB97M-V": {"on_each_member's_sign": {"agree": 12, "disagree": 0}, "on_each_pair's_order": {"agree": 61, "disagree": 0, "too_close_to_tell": 5}, "mean_difference": 2.37, "mean_absolute_difference_as_percent_of_the_mean_size": 2.4, "mean_absolute_difference_in_changes_between_members_as_percent_of_their_mean_size": 7.8}}}]}